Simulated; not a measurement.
{"formula": "BaFeP2O7", "space_group": "P2_1/c", "property": "band gap and magnetic moments under pressure", "method": {"name": "r²SCAN+U (U = 2.5 eV on Fe), from cells of slightly less and more volume with the shape and atoms relaxed, at 0 K", "program": "dft", "known_error": "In our tests of r²SCAN on nine mostly stiff crystals without moments, the gap's dE/d ln V was on average 1.0 eV from the measured one and its dE/dP 7 meV per GPa, though a soft crystal's error per GPa can be many times that, and those tests say nothing of a magnet's slopes."}, "notes": ["The remaining notes are on the crystal's structure and ground state.", "In our tests on oxides, the gap in r²SCAN with a U missed measured ones by 0.5 eV on average, and was about as often too wide as too narrow.", "r²SCAN+U can choose the wrong magnetic order, or give one to a crystal that really has none."], "caution": "Some of these results are doubtful; see the notes after them.", "values": {"gap_slope_with_pressure_meV_per_GPa": -7.8, "gap_slope_with_log_volume_eV": 0.49, "least_direct_gap_slope_with_log_volume_eV": 0.58, "log_moment_slope_with_log_volume": 0.0, "hydrostatic_bulk_modulus_GPa": 63.1}, "structure": {"cell": {"a": 5.584, "b": 8.425, "c": 13.915, "beta": 112.37}, "sites": [["Ba", "4e", 0.0625, 0.1409, 0.2827], ["Fe", "4e", 0.4227, 0.1576, 0.6081], ["P", "4e", 0.2029, 0.6898, 0.0154], ["P", "4e", 0.4161, 0.5488, 0.6594], ["O", "4e", 0.0643, 0.1667, 0.4817], ["O", "4e", 0.2116, 0.6722, 0.9077], ["O", "4e", 0.2835, 0.6279, 0.546], ["O", "4e", 0.2962, 0.0776, 0.8038], ["O", "4e", 0.2971, 0.6261, 0.7305], ["O", "4e", 0.3416, 0.1257, 0.1456], ["O", "4e", 0.406, 0.5869, 0.0973]], "relaxed_in": "r²SCAN+U (U = 2.5 eV on Fe)", "starting_structure": "a guess, made by putting other elements into another crystal's structure, and relaxing or resizing it with learned potentials"}, "ground_state": {"method": "r²SCAN+U", "program": "dft", "energy_above_hull_meV_per_atom": 0, "band_gap_eV": 3.46, "magnetic_order": "antiferromagnetic"}, "notes_on_the_results": {"notes": ["With 2% less and more volume (steps of 0.02 in ln V), and the shape and atoms relaxed, in the same magnetic order, the pressure changes by +1.31 and −1.22 GPa, which is a bulk modulus of 63.1 GPa. Each 1% of volume changes a by 0.36%, b by 0.19% and c by 0.49%, and the angles too.", "The r²SCAN+U gap changes by −10 meV when squeezed and by +10 meV when stretched, so dE/d ln V is 0.49 eV and dE/dP is −7.8 meV per GPa.", "The least direct gap changes by −12 meV when squeezed and by +12 meV when stretched, so its dE/d ln V is 0.58 eV and its dE/dP is −9.2 meV per GPa.", "The integral of the spin density's size, which is 0.37 μB per atom, changes by 0.00% when squeezed and by −0.01% when stretched, so d ln m/d ln V is 0.00.", "A slope of under 1 eV in the volume is within the method's error, so even its sign is unsure."]}, "run_times": {"this_property": ["r²SCAN+U relaxation in a fixed cell, 9 runs (44 atoms, 60 k-points, spin-polarised): from 3.6 min (4 steps) to 9.7 min (6 steps) on 16 vCPUs, summing to 49 min.", "r²SCAN+U single point with band energies, 3 runs (44 atoms, 60 k-points, spin-polarised): from 97 s (bands at 34 k-points) to 3.1 min (bands at 38 k-points) on 16 vCPUs (AMD EPYC), summing to 6.5 min.", "Together these used 15 vCPU-hours."]}}